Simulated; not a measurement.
{"material": "rutile TiO₂ with 1 Zn for Ti and 2 F for O in 8 formula units, in the lowest arrangement found, stress-free", "wanted": "its permittivity, soft modes and gap, as a capacitor's dielectric", "series": ["rutile TiO₂ with 1 M for Ti and 2 F for O in 8 formula units, in the lowest arrangement found, stress-free: M changes", "rutile TiO₂ with 1 Zn for Ti in 8 formula units, made neutral, in the lowest arrangement found, stress-free: what makes it neutral changes", "rutile TiO₂ with n times 1 Zn for Ti and 2 F for O, in the lowest arrangement found, stress-free: the share changes"], "method": "Plane-wave PAW DFT in VASP 6.6.1 (a patched build, r10 and r13), at 0 K and without spin, in a neutral periodic cell, Ti₇ZnO₁₄F₂. It has a cutoff of 600 eV, mostly the GW potentials, a correction for Pulay stress, and 16 k-points, moved a quarter of a step off Γ. The learned potential PET-MAD relaxed all 29 distinct arrangements of the added and missing atoms. It then searched for distortions from 203 shaken starts, and PBEsol relaxed its lowest 5 minima and went on from the lowest. The arrangements had two searches, of which the second and longer favoured symmetric ones, and replaced the first only if PBEsol put it 3 meV per formula unit lower. Each functional relaxed the atoms and the lattice itself, and went on downhill wherever a vibration at Γ was unstable, alone or with a strain, whose stiffness was taken from the learned potential. So only distortions with this cell's period were tried. Force constants are by central differences: along all 69 directions in PBEsol, and along the soft and polar ones (11 in r²SCAN+rVV10 and 11 in the LDA) in the others, with PBEsol's between the rest. Optical permittivities and Born charges are by perturbation theory, which VASP doesn't have for meta-GGAs. So each permittivity that is labelled r²SCAN+rVV10 has that functional's structure and forces, but PBEsol's optical part and Born charges on that structure. For fields of 1 MV/cm, the atoms are relaxed at fixed strain under the field's forces on their zero-field Born charges, with the symmetry that the field leaves. Gaps are on a finer mesh through Γ. A hybrid's is for the r²SCAN+rVV10 structure, as PBEsol's gap there plus the hybrid's change from it on a coarse mesh. The dielectric-dependent hybrid is PBE0 with its share of exact exchange set to 1 over PBEsol's mean optical permittivity there. In r²SCAN+rVV10 the force on an atom of Zn has a numerical ripple as it crosses the real-space grid. That was measured by sliding the whole crystal rigidly, at one k-point, and taken off the force constants, though some of it remains in the structure and in the values in a field. ", "definitions": "Permittivities are relative and at fixed strain, for one domain with classical ions at 0 K, and have no part from moving walls, hopping defects or carriers. a, b and c are the conventional axes of the ideal rutile structure, as this cell deforms them. Where it shears them, values along a, b and c are along the three perpendicular directions that lie nearest to them. A mean is a third of the trace. A numerical range is for every force constant being 0.1 eV/Å² stiffer or softer, and a permittivity is given as over a value where a direction that carries a dipole is too flat to resolve. The permittivity between two fields is the change in electric displacement over the change in field, each applied to the relaxed cell. An axis's soft mode is the lowest transverse vibration that gives at least a tenth of the ions' permittivity along it, or else the one that gives most. Where several give about a tenth, a slight change in the forces can change which that is. A negative frequency is an imaginary one. A polar distortion is one that allows a polarisation which the ions on their ideal sites wouldn't, and may be only a dopant's off-centring. Shifts are from the nearest ideal sites, less the anions' mean shift. Their polarisation has no part from the electrons, and includes that of the atoms that move around a dopant or vacancy, which isn't ferroelectricity. Space groups hold within 0.012 Å, and coordinations are Hoppe's effective ones. A cell's framework is the bonds of the cations on Ti's sites, up to 1.3 times each one's mean length. The cell counts as its phase while it keeps most of the ideal framework's bonds, gains few others, and keeps roughly its shape, so it may be tilted, distorted, or rebuilt around a dopant.", "known_errors": ["Against measurements, where the first method is judged by marks that were set beforehand. In these checks alone, a cell with any polar distortion counts as having a 1/ε of 0, since none of the measured crystals is ferroelectric.", "1/ε of rutile, anatase, SnO₂ and GeO₂ at room temperature, in r²SCAN+rVV10, PBEsol and the LDA: 7 values are off by a mean 27%, 31% and 21%, or with signs −23%, −31% and −19% (mark 20%). That misses.", "1/ε of rutile, titanates and BaZrO₃ under 50 K, in r²SCAN+rVV10, PBEsol and the LDA: 6 values are off by a mean 32%, 49% and 31%, or with signs −27%, −49% and −2.7% (mark 20%). That misses.", "1/ε between undoped oxides or their axes, in r²SCAN+rVV10, PBEsol and the LDA: 20 changes are off by 23%, 24% and 26% of their mean size (mark 50%); the sign is right in 20, 20 and 20 of 20 (mark 80%). That passes. Scored again afterwards, with each polar cell's own permittivity: 20 changes are off by 24%, 26% and 26% of their mean size; the sign is right in 20, 19 and 20 of 20.", "1/ε with doping or alloying, in rutile, perovskites and MgO, where Al in rutile has only a sign, in r²SCAN+rVV10, PBEsol and the LDA: 7 changes are off by 132%, 122% and 136% of their mean size (mark 50%); the sign is right in 8, 5 and 7 of 10 (mark 80%). That misses. Scored again afterwards, with each polar cell's own permittivity: 7 changes are off by 62%, 72% and 63% of their mean size; the sign is right in 8, 6 and 7 of 10.", "SrTiO₃'s permittivity between ±1 MV/cm at room temperature, from a fit that is probably extrapolated, and which of two directions in rutile a field lowers more, in r²SCAN+rVV10, PBEsol and the LDA: 1 value is off by 39%, 54% and 17%, or with signs 39%, 54% and 17% (mark 30%); the sign is right in 1, 1 and 1 of 1 (mark 100%). That misses.", "Undoped oxides' soft modes at room temperature, in r²SCAN+rVV10, PBEsol and the LDA: 11 values are off by a mean 17%, 27% and 15%, or with signs −14%, −27% and −9% (mark 15%). That misses.", "Undoped oxides' lattice constants at room temperature, in r²SCAN+rVV10, PBEsol and the LDA: 12 values are off by a mean 0.2%, 0.3% and 1.2%, or with signs −0.2%, −0.3% and −1.2% (mark 0.5%). That passes.", "Undoped oxides' optical permittivity, which for the first method is PBEsol's on its structure, in r²SCAN+rVV10, PBEsol and the LDA: 7 values are off by a mean 15%, 16% and 15%, or with signs 15%, 16% and 15% (mark 10%). That misses.", "Undoped oxides' gaps, mostly optical ones, in HSE06, the dielectric-dependent hybrid, r²SCAN+rVV10, PBEsol and the LDA: 18 values are off by a mean 8%, 6%, 29%, 42% and 40%, or with signs −2.6%, 3.0%, −29%, −42% and −40% (mark 10%); 11 changes are off by 38%, 20%, 38%, 48% and 43% of their mean size (mark 50%); the sign is right in 10, 11, 10, 9 and 10 of 11 (mark 80%). That passes.", "Undoped rutile TiO₂ is much too soft here. Its permittivity in r²SCAN+rVV10 is about 270 along a and 440 along c, against a measured 90 and 167 at room temperature, and 115 and 251 at 4 K (Samara and Peercy). So it probably turns polar too readily with strain or dopants. In PBEsol even the stress-free crystal distorts, by its vibration at (½, ½, ¼), which the real one doesn't.", "A ferroelectric cell's permittivity is that of one frozen domain. So a dopant or strain that makes it more polar can lower it here, and yet raise it at room temperature, by bringing the Curie point nearer. No such permittivity has a check against measurements.", "A finer k-mesh moved a soft mode's force constant by up to 0.1 eV/Å² in rutile, anatase and SrTiO₃, which is about 3% of a permittivity of 100, and 30% of one of 1,000. Equivalent axes can differ by as much. Four cases were repeated whole on finer meshes, which moved their gaps by under 1%.", "In the first 63 repeats in Quantum ESPRESSO, with other potentials, PBEsol's 1/ε differed by a median 3%. Soft crystals differed more: KTaO₃'s permittivity was about 330 here and 2,500 there, and BaO's 109 and 75.", "A doped cell is one arrangement, and not an average over them. So the arrangement, and the cell's shape, can decide the sign of a change, and of a trend with the share.", "The learned potential slightly favours polar forms. Of the first 135 cells that were searched again from another seed, two ended lower, by 1 and 4 meV per formula unit. "], "static_permittivity_along_a_b_c": {"r²SCAN+rVV10": [112, 112, 98.4], "PBEsol": [182, 182, 121], "LDA": [87.5, 87.5, 90.2]}, "mean_static_permittivity": {"r²SCAN+rVV10": 108, "PBEsol": 162, "LDA": 88.4}, "principal_static_permittivities": {"r²SCAN+rVV10": [45.1, 106, 172], "PBEsol": [48.6, 130, 307], "LDA": [44.6, 96.6, 124]}, "optical_permittivity_along_a_b_c": {"PBEsol on the r²SCAN+rVV10 structure": [6.19, 6.19, 7.37], "PBEsol": [6.15, 6.15, 7.36], "LDA": [6.27, 6.27, 7.45]}, "along b (the most polarisable axis in PBEsol)": {"static_permittivity's_numerical_range": {"r²SCAN+rVV10": [105, 122], "PBEsol": [157, 220], "LDA": [83.3, 92.3]}, "permittivity_between_fields_of_±1_MV_per_cm": {"r²SCAN+rVV10": 95.9, "PBEsol": 116, "LDA": 82.3}, "polarisation_gained_in_each_field_uC_per_cm2": {"r²SCAN+rVV10": [8.41, 8.41], "PBEsol": [10.19, 10.19], "LDA": [7.2, 7.2]}, "energy_stored_in_each_field_J_per_cm3": {"r²SCAN+rVV10": [3.87, 3.87], "PBEsol": [4.28, 4.28], "LDA": [3.48, 3.48]}}, "soft_mode_along_a_b_c_per_cm": {"r²SCAN+rVV10": [72, 72, 132], "PBEsol": [53, 53, 112], "LDA": [81, 81, 136]}, "its_share_of_the_ions'_permittivity": {"r²SCAN+rVV10": [0.5, 0.5, 0.16], "PBEsol": [0.67, 0.67, 0.11], "LDA": [0.35, 0.35, 0.17]}, "the_cell's_lowest_and_highest_optical_vibration_per_cm": {"PBEsol": [45, 791]}, "gap_eV": {"r²SCAN+rVV10": 2.53, "PBEsol": 2.16, "LDA": 2.14, "HSE06": 3.75, "dielectric-dependent hybrid": 3.56}, "dielectric-dependent_hybrid's_share_of_exact_exchange": 0.152, "space_group": {"r²SCAN+rVV10": "C2/m", "PBEsol": "C2/m", "LDA": "C2/m"}, "a_b_c_A": {"r²SCAN+rVV10": [4.613, 4.613, 2.966], "PBEsol": [4.624, 4.624, 2.955], "LDA": [4.574, 4.574, 2.935]}, "angles_deg": {"r²SCAN+rVV10": [90.1, 90.1, 88.5], "PBEsol": [90.2, 90.2, 88.4], "LDA": [90.2, 90.2, 88.6]}, "volume_per_formula_unit_A3": {"r²SCAN+rVV10": 31.54, "PBEsol": 31.58, "LDA": 30.69}, "mean_polar_shift_of_Ti_along_a_b_c_A": {"r²SCAN+rVV10": [0.0, 0.0, 0.0], "PBEsol": [0.0, 0.0, 0.0], "LDA": [0.0, 0.0, 0.0]}, "what_explains_them_in_r²SCAN+rVV10": {"by_element": {"Ti": {"mean_bond_A": 1.942, "shortest_bond_A": 1.819, "coordination": 5.7, "largest_shift_A": 0.19, "mean_PBEsol_born_charge_along_a_b_c_e": [5.67, 5.67, 7.02]}, "Zn": {"mean_bond_A": 2.035, "shortest_bond_A": 1.984, "coordination": 5.8, "largest_shift_A": 0.0, "mean_PBEsol_born_charge_along_a_b_c_e": [2.65, 2.65, 2.78]}, "O": {"largest_shift_A": 0.08, "mean_PBEsol_born_charge_along_a_b_c_e": [-2.77, -2.77, -3.47]}, "F": {"largest_shift_A": 0.15, "mean_PBEsol_born_charge_along_a_b_c_e": [-1.76, -1.76, -1.68]}}, "framework's_bonds": {"ideal": 48, "lost": 0, "new": 0}, "valence_edge": {"over_the_mean_potential_at_the_oxygen_cores_eV": 122.6, "elements'_shares": {"O": 0.94}}, "conduction_edge": {"over_the_mean_potential_at_the_oxygen_cores_eV": 125.13, "elements'_shares": {"Ti": 0.93, "O": 0.06}}}, "changes": {"from": "rutile TiO₂, stress-free", "1000 over the mean static permittivity": {"r²SCAN+rVV10": 6.2, "PBEsol": 4.1, "LDA": 7.2, "methods_agree_on_the_sign": "yes"}, "the permittivity between fields of ±1 MV/cm along the most polarisable axis": {"r²SCAN+rVV10": -208.1, "PBEsol": -299.0, "LDA": -189.7, "methods_agree_on_the_sign": "yes"}, "the gap, in eV": {"r²SCAN+rVV10": 0.32, "PBEsol": 0.29, "LDA": 0.3, "HSE06": 0.35, "dielectric-dependent hybrid": 0.56, "methods_agree_on_the_sign": "yes"}}, "r²SCAN+rVV10_structure": {"cell_A": [[4.673, 4.673, -0.012], [4.552, -4.552, 0.0], [-4.605, -0.053, -5.926]], "fractional_positions": {"Ti": "0.3750 0.8750 0.7500; 0.1157 0.6319 0.2638; 0.2199 0.2484 0.4967; 0.6343 0.1181 0.2362; 0.0133 0.9959 0.9917; 0.7367 0.7541 0.5083; 0.5301 0.5016 0.0033", "Zn": "0.8750 0.3750 0.7500", "O": "0.3750 0.1812 0.7500; 0.3750 0.5688 0.7500; 0.0568 0.7511 0.5022; 0.4434 0.7513 0.5026; 0.1254 0.3215 0.2484; 0.1254 0.9269 0.2484; 0.8750 0.0668 0.7500; 0.8750 0.6832 0.7500; 0.9395 0.2430 0.4860; 0.6246 0.4285 0.2516; 0.3066 0.9987 0.9974; 0.6932 0.9989 0.9978; 0.6246 0.8231 0.2516; 0.8105 0.5070 0.0140", "F": "0.2192 0.5102 0.0205; 0.5308 0.2398 0.4795"}}, "run_times": ["a search with the learned potential PET-MAD, 3 runs (24 atoms): 71 to 147 s each on 16 vCPUs (AMD EPYC, Intel Xeon).", "a search with the learned potential PET-MAD, 3 runs (24 atoms): 85 to 165 s each on 32 vCPUs (AMD EPYC, Intel Xeon).", "PBEsol relaxation in VASP, 20 runs (24 atoms): 70 to 599 s each on 16 vCPUs (AMD EPYC, Intel Xeon).", "PBEsol forces on displaced atoms in VASP, 5 runs (24 atoms): 818 to 1,313 s each on 16 vCPUs (AMD EPYC, Intel Xeon).", "r²SCAN+rVV10 relaxation in VASP, 3 runs (24 atoms): 576 to 1,804 s each on 16 vCPUs (AMD EPYC, Intel Xeon).", "PBEsol permittivity and Born charges by perturbation theory in VASP, 3 runs (24 atoms): 869 to 1,413 s each on 16 vCPUs (AMD EPYC).", "r²SCAN+rVV10 forces on displaced atoms in VASP, 7 runs (24 atoms): 660 to 1,368 s each on 16 vCPUs (AMD EPYC, Intel Xeon).", "r²SCAN+rVV10 forces on a crystal that slides across the grid in VASP, 3 runs (24 atoms): 144 to 501 s each on 16 vCPUs (AMD EPYC, Intel Xeon).", "r²SCAN+rVV10 relaxation under constant forces in VASP, 2 runs (24 atoms): 1,015 to 1,807 s each on 16 vCPUs (AMD EPYC).", "r²SCAN+rVV10 levels on a fine mesh in VASP (24 atoms): 536 s on 16 vCPUs (AMD EPYC).", "PBEsol relaxation under constant forces in VASP (24 atoms): 471 s on 16 vCPUs (AMD EPYC).", "PBEsol levels on a fine mesh in VASP, 4 runs (24 atoms): 188 to 467 s each on 16 vCPUs (AMD EPYC, Intel Xeon).", "LDA relaxation in VASP, 3 runs (24 atoms): 101 to 257 s each on 16 vCPUs (AMD EPYC, Intel Xeon).", "LDA forces on displaced atoms in VASP, 3 runs (24 atoms): 166 to 805 s each on 16 vCPUs (AMD EPYC).", "LDA permittivity and Born charges by perturbation theory in VASP (24 atoms): 1,120 s on 16 vCPUs (AMD EPYC).", "LDA relaxation under constant forces in VASP (24 atoms): 323 s on 16 vCPUs (Intel Xeon).", "LDA levels on a fine mesh in VASP (24 atoms): 270 s on 16 vCPUs (AMD EPYC).", "HSE06 single point in VASP, 3 runs (24 atoms): 702 to 808 s each on 32 vCPUs (AMD EPYC).", "dielectric-dependent hybrid single point in VASP (24 atoms): 624 s on 32 vCPUs (AMD EPYC)."]}